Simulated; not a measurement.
{"formula": "Mn9Fe2N8", "space_group": "C2/m", "property": "magnetic ground state among collinear orders", "method": {"name": "r²SCAN", "program": "dft", "known_error": "On metals of V to Ni other than oxides and halides in our tests, it told rightly whether a magnet has a net moment or is an antiferromagnet in 82 of 96, made strong magnets' net moments 14% too large on average, and gave moments to 13 of 22 that have no magnetic order. Its competing phases and elements may have used any of our builds. Put on one zero, their energies agreed within 0.13 meV per atom in nine of ten, but about one magnetic run in fifty ended in another state."}, "notes": ["The moments are spins alone, and a site's is that within a sphere whose radius is about 0.4 of its atom's shortest bond.", "A label such as Mn1 counts that element's sites, in the structure's order.", "Plain r²SCAN's moments in the antiferromagnetic metals that we tested were about right where the measured ones are large, but 1 to 2 μB too high where those are about 2 μB or less. Plain r²SCAN also gives moments, small or large, to many metals that have no magnetic order.", "r²SCAN's large moments on Mn made several metals' volumes over 5% too large in our tests.", "r²SCAN puts the magnetic metals Cr, Fe and Co too low in energy beside many of their compounds, so this crystal's energy above the hull may be too high."], "caution": "Some of these results are doubtful; see the notes after them.", "values": {"magnetic_order": "antiferromagnetic", "kind_of_order_is_decided_in_this_method": true, "net_moment_μB_per_formula_unit": 0.0, "site_moments_μB": {"Mn1": [3.09, -3.09], "Mn2": [3.28, -3.28], "Mn3": [3.14, -3.14], "Mn4": [3.01, -3.01], "Mn5": [3.38, -3.38], "Fe": [2.41, -2.41], "N1": [0.06, -0.06], "N2": [0.07, -0.07], "N3": [0.04, -0.04], "N4": [0.04, -0.04]}, "list_of_orders": [{"order": "the ground state's order (spins opposed in none of the Fe–Mn4 pairs at 2.69 Å, none of the Fe–Mn2 pairs at 2.75 Å, all of the Fe–Mn3 pairs at 2.76 Å, all of the Fe–Mn4 pairs at 2.79 Å, none of the Fe–Mn5 pairs at 3.96 Å, none of the Fe–Mn1 pairs at 3.97 Å and none of the Mn3–Mn5 pairs at 4.01 Å)", "energy_meV_per_magnetic_atom": -103}, {"order": "spins opposed in none of the Fe–Mn4 pairs at 2.69 Å, none of the Fe–Mn2 pairs at 2.75 Å, all of the Fe–Mn3 pairs at 2.76 Å, none of the Fe–Mn4 pairs at 2.79 Å, all of the Fe–Mn5 pairs at 3.96 Å, none of the Fe–Mn1 pairs at 3.97 Å and none of the Mn3–Mn5 pairs at 4.01 Å", "energy_meV_per_magnetic_atom": -60}, {"order": "spins opposed in none of the Fe–Mn4 pairs at 2.69 Å, all of the Fe–Mn2 pairs at 2.75 Å, all of the Fe–Mn3 pairs at 2.76 Å, none of the Fe–Mn4 pairs at 2.79 Å, none of the Fe–Mn5 pairs at 3.96 Å, all of the Fe–Mn1 pairs at 3.97 Å and all of the Mn3–Mn5 pairs at 4.01 Å", "energy_meV_per_magnetic_atom": -59}, {"order": "parallel spins", "energy_meV_per_magnetic_atom": 0}, {"order": "Fe opposed to Mn (spins opposed in all of the Fe–Mn4 pairs at 2.69 Å, all of the Fe–Mn2 pairs at 2.75 Å, all of the Fe–Mn3 pairs at 2.76 Å, all of the Fe–Mn4 pairs at 2.79 Å, all of the Fe–Mn5 pairs at 3.96 Å, all of the Fe–Mn1 pairs at 3.97 Å and none of the Mn3–Mn5 pairs at 4.01 Å)", "energy_meV_per_magnetic_atom": 10.4}, {"order": "spins opposed in half of the Fe–Mn4 pairs at 2.69 Å, half of the Fe–Mn2 pairs at 2.75 Å, all of the Fe–Mn3 pairs at 2.76 Å, all of the Fe–Mn4 pairs at 2.79 Å, all of the Fe–Mn5 pairs at 3.96 Å, all of the Fe–Mn1 pairs at 3.97 Å and all of the Mn3–Mn5 pairs at 4.01 Å", "energy_meV_per_magnetic_atom": 87}]}, "structure": {"cell": {"a": 14.642, "b": 4.161, "c": 6.494, "beta": 105.73}, "sites": [["Mn", "2a", 0, 0, 0], ["Mn", "4i", 0.0986, 0, 0.4694], ["Mn", "4i", 0.1801, 0, 0.919], ["Mn", "4i", 0.3511, 0, 0.7943], ["Mn", "4i", 0.4553, 0, 0.277], ["Fe", "4i", 0.2737, 0, 0.341], ["N", "4i", 0.0452, 0, 0.7345], ["N", "4i", 0.1367, 0, 0.1893], ["N", "4i", 0.3179, 0, 0.0809], ["N", "4i", 0.4011, 0, 0.5403]], "relaxed_in": "r²SCAN", "starting_structure": "a calculated one from the Materials Project"}, "ground_state": {"method": "r²SCAN", "program": "dft", "energy_above_hull_meV_per_atom": 59}, "notes_on_the_results": {"notes": ["By their coarse meshes of k-points, the list's energies can be several meV off.", "Spins are opposed in all of the Fe–Mn3 pairs at 2.71 Å and in none of the Fe–Mn4 pairs at 2.75 Å. The pairs that N bridges at over 140° are Fe–N–Mn at 4.01 Å (173 to 175°) and 4.07 Å (173°), all parallel; and Mn–N–Mn at 4.07 Å (174 to 179°) and 4.16 Å (170 to 179°), all parallel.", "This is the lowest state found from 85 collinear starts. The list's distances and energies, per Mn or Fe atom, are from rougher runs with fewer k-points, on the structure relaxed from parallel spins. With the two compared states relaxed and with the full k-points, this state lies 131 meV per Mn or Fe atom below parallel spins. The list leaves out further states, from −58 up."]}}